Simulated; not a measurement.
{"formula": "La6PdAu2N", "space_group": "P2_1/c", "property": "orbital make-up of the electronic states", "method": {"name": "r²SCAN, with Löwdin's projections of the states", "program": "our DFT code", "known_error": "In our tests on 61 crystals, our DFT code and VASP agreed within 0.05 eV on a centre and 1 point on a share nine times in ten, but another choice of orbitals often changes a share by 10 to 60% of itself, and typically moves a centre by 0.1 eV, or by 0.3 for an early metal's d and 0.7 for a metal's p."}, "notes": ["Our DFT code projects the states on free atoms' orbitals, made orthogonal by Löwdin's method, and our own script averages over energy, so counts and shares are approximate.", "A shell's centre is the mean energy of the middle 80% of its filled states, over all its element's atoms, and its marks are the means around their 10% and 90% points. Its count includes its share of the bonds, so a formally empty shell has one too.", "What a shell has below the lowest energy that is counted, as in the 2s bands of N, O and F, is left out, so its count can be short.", "Energies are from the Fermi level, and states are counted down to −12 eV. A shell may have gaps between its marks, so its centre is a mean and needn't be a level. Weight in a distant band can pull a mark far out, and the centre too.", "Densities of states are of both spins, and are converged to about 5%, except beside narrow peaks and in dips. Those at the Fermi level are averaged over about 0.1 eV, so beside a steep edge they take in its tail.", "The rest of the states lies in shells that aren't named, such as most elements' outer s, or in no orbital, as between the atoms. Most metals' empty p shells aren't projected on, so their neighbours' counts and shares take in part of that weight.", "The d shell of La is wide enough to take in part of the neighbours' states, so its weight in the filled states and at the Fermi level can be too high.", "The f shell of La is empty in the free atom, so its count is mixed in from other states, and its weight in the filled states and at the Fermi level depends much on the projection.", "These states are calculated without spin–orbit coupling, which would split Au 5d."], "caution": "The crystal's structure or ground state is in some doubt; see the notes after the results.", "structure": {"cell": {"a": 6.944, "b": 7.649, "c": 12.564, "beta": 121.69}, "sites": [["La", "4e", 0.1359, 0.0333, 0.2688], ["La", "4e", 0.2571, 0.669, 0.0634], ["La", "4e", 0.3958, 0.2114, 0.0603], ["Pd", "2a", 0, 0, 0], ["Au", "4e", 0.3187, 0.0973, 0.7652], ["N", "2d", 0.5, 0, 0.5]], "relaxed_in": "r²SCAN", "starting_structure": "a calculated one from the Alexandria database"}, "values": {"filled_shells": {"La 5d": {"electrons_per_atom": 2.0, "centre_eV": -1.76, "lower_mark_eV": -4.6, "upper_mark_eV": -0.2}, "La 4f": {"electrons_per_atom": 0.2, "centre_eV": -1.99, "lower_mark_eV": -4.6, "upper_mark_eV": -0.2}, "Pd 4d": {"electrons_per_atom": 9.2, "centre_eV": -3.75, "lower_mark_eV": -4.0, "upper_mark_eV": -3.3}, "Au 5d": {"electrons_per_atom": 9.5, "centre_eV": -4.98, "lower_mark_eV": -5.1, "upper_mark_eV": -4.8}, "N 2p": {"electrons_per_atom": 3.9, "centre_eV": -3.17, "lower_mark_eV": -3.9, "upper_mark_eV": -2.1}}, "states_at_the_fermi_level_per_eV_per_atom": 0.77, "mean_states_per_eV_per_atom_in_ranges_from_the_fermi_level": {"−1.5 to 0 eV": 0.72, "−0.3 to 0 eV": 0.95, "0 to 0.3 eV": 0.73, "0 to 1.5 eV": 1.2}, "shares_at_the_fermi_level_percent": {"La 5d": 73, "La 4f": 7, "Au 5d": 2, "Pd 4d": 1, "N 2p": 1, "the rest": 16}, "states_at_the_fermi_level_per_eV_per_atom_of_its_element": {"La 5d": 0.93, "La 4f": 0.088, "Pd 4d": 0.11, "Au 5d": 0.058, "N 2p": 0.077}}, "ground_state": {"method": "r²SCAN", "program": "our DFT code", "energy_above_hull_meV_per_atom": 59, "magnetic_order": "ferromagnetic", "kind_of_order_is_decided_in_this_method": false}, "notes_on_the_results": {"notes": ["Within 1.5 eV of the Fermi level the density of states, per eV and atom and averaged over about 0.1 eV, is highest (1.50) at +1.15 eV. Within 1.5 eV of the Fermi level it is lowest (0.25) at the lower end of that range.", "The remaining notes are on the crystal's structure and ground state.", "The magnetic order is undecided, since the lowest states are too close to rank with confidence. DFT often gives a metal weak moments that the real one lacks, so this one's may not be real."]}, "run_times": {"this_property": ["Our DFT code, r²SCAN single point with density of states (20 atoms, 100 k-points, 540-point k-mesh for the density of states, spin-polarised): 7.6 min on 16 vCPUs (Intel Xeon)."]}}